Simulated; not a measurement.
{"formula": "Zr6CoZn", "space_group": "I4/mmm", "property": "relaxed structure and formation energy", "method": {"name": "r²SCAN", "program": "dft", "known_error": "On magnetic metals in our tests, it missed measured formation enthalpies by 0.08 eV per atom and volumes by 2% on average. Its competing phases and elements may have used any of our builds. Put on one zero, their energies agreed within 0.13 meV per atom in nine of ten, but about one magnetic run in fifty ended in another state."}, "notes": ["A learned potential took the relaxation's first steps, and DFT finished it. No distortion of lower symmetry was looked for, except any that an order of spins or orbitals brings, so the crystal may be unstable against one.", "The hull is built from a list of measured and predicted phases of these elements, in the same method. Most of those were relaxed by a learned potential and then loosely by DFT, which in a few left the potential's cell as it was.", "In our tests the cohesive energies of 22 transition metals missed by 0.4 eV per atom on average, and a compound carries its elements' errors in proportion.", "The states at the Fermi level are averaged over about 0.1 eV.", "A label such as Zr1 counts that element's sites, in the structure's order.", "The formation energy is relative to ω-Zr (lower in r²SCAN than its usual form), ferromagnetic fcc Co (lower in r²SCAN than its usual form) and hcp Zn.", "Our list of phases has no other structure of this formula, so none was compared.", "r²SCAN puts the magnetic metals Cr, Fe and Co too low in energy beside many of their compounds, so one that has been made can seem unstable, most of all where that element is among its competing phases. In our tests, the formation energies of CoSb, Co₂P, Zr₂Co, HfCo₂, FeGe, FeSi and Cr₃Si lay about 0.1 to 0.2 eV per atom above measured ones, but those of Pt's alloys with Cr or Fe (CrPt₃, FePt, FePt₃ and Fe₃Pt) lay about as far below.", "r²SCAN can give a metal moments that are too large, or that the real one lacks, and can choose the wrong order."], "caution": "Some of these results are doubtful; see the notes after them.", "values": {"formation_energy_eV_per_atom": -0.117, "energy_above_hull_meV_per_atom": 43, "cohesive_energy_eV_per_atom": 5.16, "band_gap_eV": 0.0, "states_at_fermi_level_per_eV_per_atom": 0.81, "unenhanced_sommerfeld_coefficient_mJ_per_K2_per_mol_of_atoms": 1.91, "density_g_per_cm3": 6.82, "volume_Å3_per_atom": 20.43, "magnetic_order": "ferromagnetic", "kind_of_order_is_decided_in_this_method": false, "net_moment_μB_per_formula_unit": 1.13, "dimensions_of_bonding": 3, "is_polar": false, "nearest_neighbours_Å": {"Zr–Co": 2.85, "Zr–Zn": 2.85, "Zr–Zr": 3.18}, "neighbours": {"Zr1": "12 Zr (8 at 3.18 and 4 at 3.24 Å) [cuboctahedron]", "Zr2": "2 Co at 2.85 Å, 2 Zn at 2.85 Å and 9 Zr (4 at 3.18, 4 at 3.24 and 1 at 3.38 Å)", "Co": "8 Zr at 2.85 Å and 4 Zn at 3.24 Å", "Zn": "8 Zr at 2.85 Å and 4 Co at 3.24 Å"}, "lowest_mixture_of_other_formulas": [{"formula": "Zr", "share_of_atoms": 0.5}, {"formula": "ZrCo", "space_group": "Pm-3m", "share_of_atoms": 0.25, "formation_energy_eV_per_atom": -0.318, "structure_is_from": "the Materials Project"}, {"formula": "ZrZn", "space_group": "Pm-3m", "share_of_atoms": 0.25, "formation_energy_eV_per_atom": -0.322, "structure_is_from": "the Materials Project"}], "energy_above_that_mixture_meV_per_atom": 43}, "structure": {"cell": {"a": 4.581, "c": 15.573}, "sites": [["Zr", "4e", 0, 0, 0.25], ["Zr", "8g", 0, 0.5, 0.1086], ["Co", "2a", 0, 0, 0], ["Zn", "2b", 0, 0, 0.5]], "relaxed_in": "r²SCAN", "before_relaxation": {"source": "a calculated one from the Alexandria database", "space_group": "I4/mmm", "cell": {"a": 4.564, "c": 15.63}, "sites": [["Zr", "4e", 0, 0, 0.25], ["Zr", "8g", 0, 0.5, 0.109], ["Co", "2a", 0, 0, 0], ["Zn", "2b", 0, 0, 0.5]]}}, "notes_on_the_results": {"notes": ["The magnetic order is undecided, since the lowest states are too close to rank with confidence."]}, "run_times": {"relaxation_and_ground_state": ["The learned potential PET-OMat, first guess at the structure, which DFT may not use (8 atoms): 9 s on 4 vCPUs (Intel Xeon).", "r²SCAN single point, 6 runs (8 atoms): from 8 s (75 k-points, spin-polarised) to 30 s (576 k-points, spin-polarised) on 4 vCPUs (AMD EPYC), summing to 1.8 min.", "r²SCAN single point, 6 runs (spin-polarised): from 11 s (16 atoms, 144 k-points, light settings) to 89 s (32 atoms, 144 k-points) on 16 vCPUs (AMD EPYC), summing to 4.1 min.", "r²SCAN relaxation, 4 runs (spin-polarised): from 13 s (8 atoms, 243 k-points, 5 steps) to 2.3 min (32 atoms, 144 k-points, 4 steps) on 16 vCPUs (AMD EPYC), summing to 4.2 min.", "r²SCAN single point with band energies (8 atoms, 576 k-points, bands at 128 k-points, spin-polarised): 17 s on 16 vCPUs (AMD EPYC).", "Together these used 2.4 vCPU-hours."]}}